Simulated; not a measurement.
{"formula": "Na2Cu2PuS4", "space_group": "C2/m", "property": "relaxed structure and formation energy", "method": {"name": "r²SCAN", "program": "dft", "known_error": "On compounds of Pa to Cm in our tests, with or without rVV10, it missed over 50 measured formation enthalpies by 0.07 to 0.08 eV per atom and 147 volumes by 2.2% on average."}, "notes": ["A learned potential took the relaxation's first steps, and DFT finished it. No distortion of lower symmetry was looked for, except any that an order of spins or orbitals brings, so the crystal may be unstable against one.", "The values with spin–orbit coupling rest on a further run, with no atom moved and the spins started along c. All the others leave it out. With Pa to Cm we haven't tested the coupling's effect on the formation energy against measurement, and it can differ much between functionals and between programs.", "The hull is built from a list of measured and predicted phases of these elements, in the same method. Most of those were relaxed by a learned potential and then loosely by DFT, which in a few left the potential's cell as it was.", "In our tests the cohesive energies of 22 transition metals missed by 0.4 eV per atom on average, and a compound carries its elements' errors in proportion.", "In our tests the cohesive energies of Th to Cm missed by up to 1 eV per atom.", "The density takes Pu's mass number as 244.", "A label such as S1 counts that element's sites, in the structure's order.", "The formation energy is relative to bcc Na, fcc Cu, distorted δ-Pu (not its usual form, antiferromagnetic in r²SCAN, unlike the real metal) and orthorhombic S₈.", "Our list of phases has no other structure of this formula, so none was compared.", "A partly filled 5f shell has several states in r²SCAN, and a calculation can end in one that is up to 0.1 eV per atom above the lowest, with another gap and another ranking of the magnetic orders.", "The moments on plutonium are the spins alone, without the orbital moment, which opposes the spin and is usually as large or larger. The real moments on plutonium, and their order, may be quite different, or they may vanish. With five 5f electrons plutonium's real moment is about 1 μB at most, and with six it is zero, so a larger spin here doesn't mean a larger real moment.", "Plutonium has no stable isotope, so this crystal is radioactive.", "r²SCAN can choose the wrong magnetic order, or give one to a crystal that really has none."], "values": {"formation_energy_eV_per_atom": -1.227, "energy_above_hull_meV_per_atom": 0, "cohesive_energy_eV_per_atom": 4.0, "band_gap_eV": 0.36, "gap_is_direct": true, "least_direct_gap_eV": 0.36, "density_g_per_cm3": 5.06, "volume_Å3_per_atom": 19.89, "magnetic_order": "antiferromagnetic", "kind_of_order_is_decided_in_this_method": true, "net_moment_μB_per_formula_unit": 0.0, "formation_energy_with_spin_orbit_eV_per_atom": -1.233, "band_gap_with_spin_orbit_eV": 0.37, "dimensions_of_bonding": 3, "is_polar": false, "nearest_neighbours_Å": {"Cu–S": 2.3, "Pu–S": 2.7, "Na–S": 2.91}, "neighbours": {"Na": "7 S at 2.91 to 3.22 Å and 1 Cu at 3.22 Å", "Cu": "4 S (1 at 2.30, 1 at 2.37 and 2 at 2.39 Å), 2 Cu at 2.66 Å, 1 Na at 3.22 Å and 2 Pu at 3.25 Å [CuS₄ tetrahedron]", "Pu": "6 S (2 at 2.70 and 4 at 2.71 Å) and 4 Cu at 3.25 Å [PuS₆ octahedron]", "S1": "3 Cu (1 at 2.37 and 2 at 2.39 Å), 1 Pu at 2.70 Å and 3 Na (2 at 2.91 and 1 at 3.22 Å)", "S2": "1 Cu at 2.30 Å, 2 Pu at 2.71 Å and 4 Na (2 at 3.05 and 2 at 3.21 Å)"}, "shortest_distances_of_other_pairs_Å": {"Na–Na": 3.53, "Na–Pu": 3.72, "Pu–Pu": 3.86}, "lowest_mixture_of_other_formulas": [{"formula": "NaCuPuS3", "space_group": "Cmcm", "share_of_atoms": 0.444, "formation_energy_eV_per_atom": -1.418, "structure_is_from": "OQMD"}, {"formula": "Na3Cu4S4", "space_group": "Pbam", "share_of_atoms": 0.407, "formation_energy_eV_per_atom": -0.756, "structure_is_from": "the Materials Project"}, {"formula": "NaPuS2", "space_group": "R-3m", "share_of_atoms": 0.148, "formation_energy_eV_per_atom": -1.938, "structure_is_by_analogy": true}], "energy_above_that_mixture_meV_per_atom": -2}, "structure": {"cell": {"a": 14.076, "b": 3.864, "c": 7.208, "beta": 114.01}, "sites": [["Na", "4i", 0.135, 0, 0.5635], ["Cu", "4i", 0.3173, 0, 0.0142], ["Pu", "2a", 0, 0, 0], ["S", "4i", 0.2095, 0, 0.1956], ["S", "4i", 0.4869, 0, 0.2515]], "relaxed_in": "r²SCAN", "before_relaxation": {"source": "a calculated one from the Alexandria database", "space_group": "C2/m", "cell": {"a": 14.052, "b": 3.868, "c": 7.175, "beta": 112.91}, "sites": [["Na", "4i", 0.1344, 0, 0.5629], ["Cu", "4i", 0.3178, 0, 0.0112], ["Pu", "2a", 0, 0, 0], ["S", "4i", 0.2082, 0, 0.1979], ["S", "4i", 0.4856, 0, 0.2498]]}}, "notes_on_the_results": {"notes": ["Through its 7 S, Na shares faces with 3 Na and 1 Pu, edges with 4 Na, 3 Cu and 1 Pu, and corners with 7 Cu and 6 Pu. Through its 4 S, Cu shares edges with 3 Na, 2 Cu and 2 Pu, and corners with 7 Na, 2 Cu (Cu–S–Cu 108°) and 1 Pu. Through its 6 S, Pu shares faces with 2 Na, edges with 2 Na, 4 Cu and 2 Pu, and corners with 12 Na and 2 Cu.", "The relaxed crystal is itself among the listed phases, one from Alexandria.", "Its gap is called direct or indirect in the zone of the magnetic cell, which is twice as large as the crystal's primitive cell and folds its bands. r²SCAN puts the filled 5f levels of plutonium too high and the empty ones too low, so the real gap may be much wider than r²SCAN's.", "Spin–orbit coupling changes the gap by at most a third, and on average narrows the direct gaps by under a third of the least one, so the bands are taken not to be inverted by it."]}, "run_times": {"relaxation_and_ground_state": ["The learned potential PET-OMat, first guess at the structure, which DFT may not use (9 atoms): 8 s on 4 vCPUs (AMD EPYC).", "r²SCAN single point, 6 runs (spin-polarised): from 44 s (9 atoms, 80 k-points, light settings) to 6.5 min (18 atoms, 40 k-points, light settings) on 4 vCPUs (Intel Xeon), summing to 13 min.", "r²SCAN single point, 6 runs (spin-polarised): from 19 s (18 atoms, 40 k-points, light settings) to 3.3 min (18 atoms, 120 k-points) on 16 vCPUs (Intel Xeon), summing to 5.4 min.", "r²SCAN relaxation (9 atoms, 108 k-points, spin-polarised, 9 steps): 2.1 min on 16 vCPUs (Intel Xeon).", "r²SCAN single point with band energies, 3 runs (18 atoms, spin-polarised): from 38 s (48 k-points, bands at 13 k-points) to 3.1 min (120 k-points, bands at 203 k-points) on 16 vCPUs (Intel Xeon), summing to 5.0 min.", "r²SCAN+SOC single point with band energies, 2 runs (18 atoms, 48 k-points): 8.9 min (bands at 13 k-points) and 59 min (with a search for the band edges over many further k-points) on 16 vCPUs (Intel Xeon).", "Together these used 22 vCPU-hours."]}}